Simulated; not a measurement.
{"formula": "HfCr2", "space_group": "Fd-3m", "property": "Bader charges", "method": {"name": "r²SCAN, with Bader's analysis of the density", "program": "our DFT code", "known_error": "In our tests on over 100 crystals, our DFT code's and VASP's mean charges of an element differed by 0.01 e in the median, and by about 0.3 e at most, in perchlorates, where our DFT code's match a calculation with all the electrons."}, "notes": ["A Bader charge is not an oxidation state: in a salt it's usually smaller, and in an alloy it also counts how the atoms share the space.", "Our own script averages the atoms' charges, and gives any maximum of the density on a bond between two like atoms of a non-metal or metalloid to those atoms.", "Electrons between the atoms, as in an electride, count as an atom's unless the density has a maximum there.", "The values leave out spin–orbit coupling.", "The remaining notes are on the crystal's structure and ground state.", "r²SCAN puts the magnetic metals Cr, Fe and Co too low in energy beside many of their compounds, so one that has been made can seem unstable, most of all where that element is among its competing phases.", "r²SCAN can give a metal moments that are too large, or that the real one lacks, and can choose the wrong order."], "caution": "The crystal's structure or ground state is in some doubt; see the notes after the results.", "values": {"mean_charges_e": {"Hf": 1.14, "Cr": -0.57}, "mean_basin_volumes_Å3": {"Hf": 15.5, "Cr": 15.8}}, "structure": {"origin_choice": 2, "cell": {"a": 7.224}, "sites": [["Hf", "8a", 0.125, 0.125, 0.125], ["Cr", "16d", 0.5, 0.5, 0.5]], "relaxed_in": "r²SCAN", "starting_structure": "a calculated one from the Materials Project"}, "ground_state": {"method": "r²SCAN", "program": "our DFT code", "energy_above_hull_meV_per_atom": 85, "magnetic_order": "antiferromagnetic"}, "notes_on_the_results": {"notes": ["The remaining notes are on the crystal's structure and ground state.", "In its magnetic order, a distortion strains the crystal by up to 2.7% and shifts atoms by up to 0.03 Å, which is averaged out in the structure that is given."]}, "run_times": {"this_property": ["Our DFT code, r²SCAN single point with Bader charges (12 atoms, 490 k-points, spin-polarised): 46 s on 16 vCPUs (AMD EPYC)."]}}